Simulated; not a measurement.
{"formula": "Sr2Pd9Sn4", "space_group": "P-3m1", "property": "Mössbauer parameters", "of": {"nucleus": "119Sn"}, "method": {"name": "r²SCAN", "program": "dft", "known_error": "In our tests its isomer shifts missed 27 measured ones by 0.12 mm/s on average, and its splittings were typically a quarter off, and too large for tin(II)."}, "notes": ["The parameters are for atoms at rest. Velocities are for the γ ray of 23.87 keV. The splitting has the sign of eQVzz, for the excited level's tabulated quadrupole moment Q of −132 mb (Stone, IAEA, INDC(NDS)-0833, 2021). A site's number counts its element's sites in the structure's order.", "The isomer shift is against CaSnO₃ or SnO₂, from the density at the nucleus by a straight line that is fitted to the measured shifts of 27 sites. How well it ranks similar crystals hasn't been tested.", "Spin–orbit coupling is left out, which can move the gradients at and beside Sn. In our tests it moved some heavy elements' by next to nothing, and Bi's in Bi₂Se₃ by over half."], "values": {"sites": {"Sn1": {"isomer_shift_mm_per_s": 1.7, "quadrupole_splitting_mm_per_s": -0.94, "Vzz_1e21_V_per_m2": 11.4, "asymmetry": 0, "Vzz_axis": "along c (towards a neighbouring Pd)"}, "Sn2": {"isomer_shift_mm_per_s": 1.6, "quadrupole_splitting_mm_per_s": -0.76, "Vzz_1e21_V_per_m2": 9.22, "asymmetry": 0, "Vzz_axis": "along c (towards a neighbouring Pd)"}}, "mean_isomer_shift_mm_per_s": 1.65}, "structure": {"cell": {"a": 4.517, "c": 17.334}, "sites": [["Sr", "2d", "1/3", "2/3", 0.256], ["Pd", "1a", 0, 0, 0], ["Pd", "2c", 0, 0, 0.1534], ["Pd", "2c", 0, 0, 0.3741], ["Pd", "2d", "1/3", "2/3", 0.0611], ["Pd", "2d", "1/3", "2/3", 0.4485], ["Sn", "2d", "1/3", "2/3", 0.6001], ["Sn", "2d", "1/3", "2/3", 0.8984]], "relaxed_in": "r²SCAN", "starting_structure": "a calculated one from the Alexandria database"}, "ground_state": {"method": "r²SCAN", "program": "dft", "energy_above_hull_meV_per_atom": 87, "magnetic_order": "none"}, "notes_on_the_results": {"notes": ["By Löwdin's projections, Sn1's valence shell holds 1.35 s and 2.77 p electrons, of which the p orbital along the axis of Vzz holds 0.85 electrons, and the two across it 0.96 each on average; Sn2's valence shell holds 1.34 s and 2.75 p electrons, of which the p orbital along the axis of Vzz holds 0.88 electrons, and the two across it 0.94 each on average. These counts move charge from anions to cations, so they compare only between sites with like neighbours, and to about 0.03 electron. In our tests an imbalance of under 0.2 electron followed the gradient poorly. In a few test crystals an s electron was worth about +3.6 mm/s of shift, and a p electron −0.4."]}, "run_times": {"this_property": ["r²SCAN single point with electric field gradients, 2 runs (15 atoms): 11 s (363 k-points) and 30 s (784 k-points) on 16 vCPUs (Intel Xeon).", "r²SCAN single point (15 atoms, 363 k-points): 17 s on 16 vCPUs (Intel Xeon).", "Together these used 15 vCPU-minutes."]}}